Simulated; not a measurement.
{"material": "amorphous Si₆₃Ba₂₂Al₁₅ oxynitride with 19% N", "family": "silicate glasses and oxynitrides", "design": {"base": "Si", "second": "Al", "second_percent": 15, "third": "Ba", "third_percent": 22, "fourth": null, "fourth_percent": 0, "nitrogen": 19}, "nominal_atomic_percent": {"Al": 5.87, "Ba": 8.6, "N": 11.57, "O": 49.32, "Si": 24.64}, "method": "One cell of this glass, which learned potentials quenched from the melt and DFT then relaxed. One cell's values scatter about the glass's. Springs kept the hot anions from pairing. So fast a quench leaves more disorder than a real glass has, and the composition may really crystallise or unmix. VASP then calculated the cells in r²SCAN+rVV10 at one k-point, without spin. A cell counts as relaxed if no force is over 0.15 eV/Å. A learned potential proposes how the ions follow a strain or a field, and directions in which it slides are pinned. That can leave one cell's modulus a fifth too high. The moduli are Voigt's averages, an upper bound. Neighbours are counted within 1.32 times the cation's usual distance to its three nearest anions, and their means are over the cations. The mean bond length averages each kind of bond's median. The formation energy is from the elements' crystals and molecules, whose runs had their own cutoff and k-meshes, with no correction. The electrons' responses are plain r²SCAN's. The spectrum is of independent electrons on a finer mesh, with the empty bands raised by HSE06's shift. Tauc's line is fitted where α is 30,000 to 200,000 per cm, and no gap is given where it ends well below the cells' lowest transitions. The index is at 633 nm, from ε∞ in a finite field, with that spectrum's dispersion.", "check_against_measurements": {"summary": "Against measurements on dense films and bulk glasses of oxides and oxynitrides, this method's mean error, and its root-mean-square error in a change, were: density 1% low and 5% (45 cases); Young's modulus 18% low and 21% (29 cases); index 1% high and 3% (34 cases); dielectric constant κ 3% low and 37% (76 cases); Tauc gap 13% low and 23% (31 cases, and 1 with no value). Over amorphous materials of all sorts, they were 1% high and 2% for 50 bond lengths, and 1% high and 13% for 53 coordination numbers. No formation energy or thermal conductivity was compared.", "properties": {"density": {"bar": "met", "least_change_taken_as_resolved": "12%"}, "Young's modulus": {"bar": "missed, with an error in a change of 21% (23% among films), against a bar of 11% and 64% for predicting no change", "least_change_taken_as_resolved": "26%"}, "refractive index": {"bar": "missed, with an error in a change of 4.1% among films, against a bar of 3.5% and 19% for predicting no change", "least_change_taken_as_resolved": "7%"}, "dielectric constant κ": {"bar": "missed, with an error in a change of 37% (45% among films), against a bar of 15% and 90% for predicting no change", "least_change_taken_as_resolved": "45%"}, "Tauc gap": {"bar": "missed, with an error in a change of 23%, against a bar of 9% and 39% for predicting no change", "least_change_taken_as_resolved": "26%"}, "mean bond length": {"bar": "missed, with an error in a change of 2.7% among films, against a bar of 2% and 22% for predicting no change", "least_change_taken_as_resolved": "4%"}, "mean coordination number": {"bar": "missed, with an error in a change of 13% (15% among films), against a bar of 10% and 69% for predicting no change", "least_change_taken_as_resolved": "17%"}}}, "atoms_in_the_cell": {"Al": 6, "Ba": 9, "N": 12, "O": 50, "Si": 25}, "density_g_per_cm3": 3.501, "youngs_modulus_gpa": 77.665, "mean_coordination": 4.875, "mean_bond_length_angstrom": 2.115, "formation_energy_ev_per_atom": -2.735, "static_dielectric_constant": 8.075, "refractive_index": 1.692, "tauc_gap_ev": 5.291, "bulk_modulus_gpa": 59.104, "shear_modulus_gpa": 30.314, "electronic_dielectric_constant": 2.807, "hse06_gap_between_levels_at_gamma_ev": 4.405, "failures": [], "structure_from_the_learned_potential": {"cubic_cell_side_angstrom": 11.344, "positions_angstrom": {"Al": [[7.76, 7.273, 0.955], [2.909, 3.401, 6.566], [1.288, 6.168, 1.622], [4.722, 8.507, 2.078], [10.604, 3.464, 2.152], [2.241, 7.841, 10.52]], "Ba": [[8.107, 3.02, 5.351], [9.955, 5.134, 10.748], [3.438, 11.155, 3.546], [5.611, 3.027, 9.846], [2.142, 10.702, 8.132], [9.832, 6.533, 3.893], [4.473, 6.995, 8.007], [7.528, 0.111, 7.744], [4.105, 3.826, 2.958]], "N": [[10.545, 0.654, 9.888], [10.853, 9.806, 11.316], [9.075, 5.125, 7.965], [0.915, 7.466, 0.385], [10.195, 2.234, 0.802], [8.481, 9.765, 9.792], [4.57, 0.362, 7.627], [5.953, 9.235, 6.896], [1.393, 2.412, 10.576], [0.266, 6.166, 7.026], [8.816, 8.823, 7.254], [8.282, 0.146, 0.186]], "O": [[2.949, 5.678, 1.594], [3.412, 9.91, 5.934], [2.103, 7.414, 5.402], [7.783, 7.503, 2.682], [1.254, 9.56, 3.898], [8.425, 1.392, 2.687], [7.736, 8.36, 4.936], [1.624, 2.688, 5.62], [7.084, 6.755, 6.839], [3.274, 1.918, 1.567], [9.275, 2.015, 7.845], [11.063, 2.893, 3.729], [4.211, 2.636, 5.722], [5.438, 0.291, 5.317], [4.845, 4.504, 0.312], [5.13, 7.058, 1.221], [3.354, 8.315, 3.15], [0.235, 8.882, 7.145], [3.455, 0.5, 10.711], [7.849, 7.16, 9.273], [1.03, 7.008, 3.157], [5.777, 9.187, 3.278], [3.33, 9.294, 10.178], [2.891, 5.174, 6.466], [9.063, 4.296, 2.471], [10.279, 9.309, 5.003], [0.212, 4.796, 1.584], [7.571, 2.876, 0.746], [10.396, 7.639, 9.088], [4.229, 9.98, 1.192], [5.79, 10.636, 10.474], [7.019, 8.824, 0.534], [6.386, 2.312, 7.034], [1.11, 0.605, 0.796], [2.777, 3.172, 8.306], [6.309, 5.119, 8.657], [7.574, 5.515, 0.724], [10.44, 11.072, 7.261], [10.594, 3.845, 6.125], [0.985, 5.024, 4.709], [10.513, 11.273, 3.37], [0.682, 1.665, 8.023], [10.593, 8.712, 2.442], [8.192, 10.158, 3.1], [9.512, 7.384, 0.558], [0.205, 4.093, 8.697], [6.547, 4.118, 2.981], [8.55, 0.529, 5.173], [1.729, 7.684, 8.818], [3.512, 6.597, 10.517]], "Si": [[10.835, 8.38, 0.76], [8.882, 0.165, 3.673], [8.903, 8.354, 8.936], [4.17, 5.931, 0.517], [1.584, 5.969, 5.909], [7.271, 10.144, 11.023], [2.451, 1.428, 0.308], [7.318, 8.85, 3.449], [4.219, 10.397, 10.983], [10.486, 1.104, 8.225], [7.62, 5.884, 8.17], [0.412, 3.505, 5.007], [10.595, 4.786, 7.485], [11.005, 9.764, 3.587], [0.326, 7.544, 8.061], [7.288, 8.356, 6.473], [10.212, 9.592, 6.601], [4.838, 10.433, 6.451], [0.029, 1.448, 11.197], [1.991, 8.056, 3.887], [1.323, 2.887, 8.943], [7.56, 4.253, 1.767], [5.113, 1.501, 6.485], [8.591, 1.594, 1.061], [9.684, 10.709, 10.668]]}}, "structure_relaxed_by_dft": {"cubic_cell_side_angstrom": 11.332, "positions_angstrom": {"Al": [[7.746, 7.273, 0.945], [2.923, 3.39, 6.566], [1.288, 6.162, 1.63], [4.712, 8.493, 2.065], [10.59, 3.457, 2.156], [2.24, 7.824, 10.504]], "Ba": [[8.109, 3.031, 5.324], [9.976, 5.155, 10.743], [3.466, 11.148, 3.52], [5.574, 2.989, 9.813], [2.13, 10.679, 8.114], [9.815, 6.511, 3.88], [4.462, 6.992, 7.985], [7.518, 0.116, 7.749], [4.097, 3.84, 2.977]], "N": [[10.547, 0.653, 9.879], [10.837, 9.818, 0.004], [9.06, 5.112, 7.969], [0.907, 7.451, 0.38], [10.179, 2.226, 0.807], [8.48, 9.751, 9.791], [4.582, 0.368, 7.621], [5.951, 9.231, 6.915], [1.398, 2.418, 10.579], [0.261, 6.155, 7.017], [8.806, 8.817, 7.252], [8.264, 0.165, 0.171]], "O": [[2.948, 5.671, 1.593], [3.411, 9.891, 5.93], [2.108, 7.404, 5.406], [7.773, 7.499, 2.673], [1.255, 9.562, 3.907], [8.394, 1.392, 2.686], [7.714, 8.357, 4.932], [1.625, 2.673, 5.633], [7.079, 6.745, 6.833], [3.287, 1.915, 1.58], [9.275, 2.022, 7.828], [11.053, 2.871, 3.727], [4.215, 2.63, 5.701], [5.442, 0.279, 5.304], [4.846, 4.483, 0.31], [5.125, 7.047, 1.203], [3.351, 8.309, 3.144], [0.232, 8.87, 7.126], [3.452, 0.504, 10.697], [7.831, 7.152, 9.268], [1.026, 7.005, 3.163], [5.761, 9.179, 3.265], [3.326, 9.28, 10.153], [2.89, 5.162, 6.462], [9.049, 4.284, 2.468], [10.259, 9.298, 4.992], [0.208, 4.796, 1.603], [7.545, 2.882, 0.746], [10.391, 7.638, 9.085], [4.224, 9.965, 1.18], [5.78, 10.635, 10.45], [7.003, 8.822, 0.526], [6.397, 2.313, 7.015], [1.118, 0.608, 0.816], [2.798, 3.166, 8.309], [6.28, 5.109, 8.647], [7.568, 5.52, 0.719], [10.438, 11.062, 7.256], [10.584, 3.837, 6.117], [0.993, 5.007, 4.696], [10.494, 11.264, 3.357], [0.697, 1.668, 8.023], [10.584, 8.693, 2.442], [8.177, 10.151, 3.086], [9.497, 7.388, 0.552], [0.212, 4.088, 8.692], [6.535, 4.128, 2.987], [8.543, 0.521, 5.177], [1.728, 7.684, 8.803], [3.501, 6.572, 10.495]], "Si": [[10.828, 8.376, 0.762], [8.867, 0.166, 3.67], [8.893, 8.34, 8.931], [4.167, 5.91, 0.507], [1.582, 5.954, 5.902], [7.263, 10.145, 11.007], [2.454, 1.436, 0.317], [7.303, 8.844, 3.442], [4.212, 10.387, 10.959], [10.487, 1.108, 8.218], [7.601, 5.869, 8.169], [0.416, 3.488, 5.005], [10.579, 4.772, 7.482], [10.994, 9.755, 3.581], [0.326, 7.535, 8.045], [7.278, 8.349, 6.474], [10.195, 9.587, 6.59], [4.837, 10.42, 6.451], [0.033, 1.445, 11.195], [1.99, 8.056, 3.893], [1.337, 2.89, 8.946], [7.543, 4.257, 1.763], [5.122, 1.498, 6.466], [8.574, 1.605, 1.059], [9.674, 10.706, 10.663]]}}, "run_times": ["melt and quench on the learned potential PET-MAD-S 1.6 (with VASP's single points, to correct its pressure), 6 runs (102 to 105 atoms): 5,887 to 6,393 s each on 4 vCPUs (AMD EPYC).", "r²SCAN+rVV10 relaxation in VASP, 6 runs (102 to 105 atoms): 306 to 1,103 s each on 16 vCPUs (AMD EPYC, Intel Xeon).", "r²SCAN response to a field in VASP, 4 runs (102 to 105 atoms): 1,110 to 2,342 s each on 16 vCPUs (AMD EPYC).", "r²SCAN+rVV10 force constants in VASP, 4 runs (102 to 105 atoms): 441 to 1,189 s each on 16 vCPUs (AMD EPYC).", "r²SCAN+rVV10 elastic constants in VASP, 6 runs (102 to 105 atoms): 687 to 1,644 s each on 16 vCPUs (AMD EPYC).", "HSE06 levels in VASP, 4 runs (102 to 105 atoms): 150 to 221 s each on 16 vCPUs (AMD EPYC).", "r²SCAN optical spectrum in VASP, 4 runs (102 to 105 atoms): 616 to 788 s each on 16 vCPUs (AMD EPYC)."]}